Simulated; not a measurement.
{"formula": "NaNiUSe3", "space_group": "Cmcm", "property": "plasma frequency and Fermi velocity", "method": {"name": "r²SCAN", "program": "The DFT code and BoltzTraP2 26.3.1", "known_error": "In our tests on 28 metals, its plasma frequencies missed the measured ones by 13% in the median and were mostly too high, most of all in the magnets Fe and FeSn, at 1.7 and 2.6 times the measured."}, "notes": ["BoltzTraP2 interpolated the bands from 344 irreducible k-points. The sums over the Fermi surface are at 300 K, without spin–orbit coupling. The plasma frequency is Drude's, unscreened. All electrons are taken to have one mean free path λ, which isn't calculated. Correlations that make electrons heavier are left out.", "In reality an actinide's 5f bands are much changed by spin–orbit coupling and by correlation, which are left out, so these figures are only a rough guide wherever those bands reach the Fermi level.", "These are the figures of the magnetic order that is given, and can change much with that order.", "The remaining notes are on the crystal's structure and ground state.", "A partly filled 5f shell has several states in r²SCAN, and a calculation can end in one that is up to 0.1 eV per atom above the lowest, with another gap and another ranking of the magnetic orders.", "The ground state's moments on uranium are the spins alone, without the orbital moments that spin–orbit coupling brings. The real moments on uranium, and their order, may be quite different, or they may vanish.", "r²SCAN puts the filled 5f levels of uranium too high and the empty ones too low, which can close a gap, and then makes its magnetic order unreliable.", "Without a U, r²SCAN can turn an insulating sulfide or selenide with moments into a metal, as r²SCAN did GaV₄S₈ in our tests, though most such metals had no gap in HSE06 either.", "r²SCAN can give a metal moments that are too large, or that the real one lacks, and can choose the wrong order."], "caution": "The crystal's structure or ground state is in some doubt; see the notes after the results.", "structure": {"cell": {"a": 3.974, "b": 13.5, "c": 10.624}, "sites": [["Na", "4c", 0, 0.2465, 0.25], ["Ni", "4c", 0, 0.5258, 0.25], ["U", "4a", 0, 0, 0], ["Se", "4c", 0, 0.9247, 0.25], ["Se", "8f", 0, 0.3632, 0.5749]], "relaxed_in": "r²SCAN", "starting_structure": "a calculated one from the Open Quantum Materials Database"}, "values": {"plasma_frequency_eV": 1.39, "rms_fermi_velocity_1e5_m_per_s": 2.2, "resistivity_times_mean_free_path_1e-16_ohm_m2": 59.2, "lowest_plasma_frequency_eV": 0.36, "highest_plasma_frequency_eV": 2.2, "resistivity_times_mean_free_path_along_best_axis_1e-16_ohm_m2": 24.3, "resistivity_times_mean_free_path_along_worst_axis_1e-16_ohm_m2": 780, "spin_polarisation_of_current_percent": 100}, "ground_state": {"method": "r²SCAN", "program": "dft", "energy_above_hull_meV_per_atom": 27, "magnetic_order": "ferrimagnetic", "kind_of_order_is_decided_in_this_method": false}, "notes_on_the_results": {"notes": ["The plasma frequency is 2.20 eV along a, 0.91 along c and 0.36 along b, with a root mean square of 1.39.", "The resistivity times λ is 24.3 × 10⁻¹⁶ Ω m² along a, 122 along c and 780 along b, with a harmonic mean of 59.2.", "The mean plasma frequency is 1.39 eV for the majority spin and 0.00 eV for the minority spin, which add in squares. In these sums the two spins have 0.36 and 0.00 states per eV and atom. With one relaxation time, the current's spin polarisation is 100%, in favour of the majority spin.", "The remaining notes are on the crystal's structure and ground state.", "The magnetic order is undecided, since the lowest states are too close to rank with confidence."]}, "run_times": {"this_property": ["r²SCAN single point with band energies, 5 runs (12 atoms, 320 k-points, spin-polarised): from 38 s (bands at 66 k-points) to 69 s (bands at 144 k-points) on 16 vCPUs, summing to 4.5 min.", "BoltzTraP2, band interpolation and Boltzmann transport, 3 runs (12 atoms, 12 bands): from 3 s (66 irreducible k-points) to 4 s (344 irreducible k-points) on 4 vCPUs (AMD EPYC), summing to 10 s.", "Together these used 73 vCPU-minutes."]}}